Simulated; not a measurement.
{"material": "amorphous Si₇₁Mg₂₉ oxide", "nominal_atomic_percent": {"Mg": 10.7, "O": 63.1, "Si": 26.2}, "how_its_cells_were_made": "The learned potential PET-MAD-S 1.6 cooled 6 melts of about 99 atoms (starting temperature 4000 to 4400 K) at 87 to 98 K/ps, with its pressure corrected to DFT's, to 45% of their starting temperature, and then to 300 K in a few ps. VASP, in r²SCAN+rVV10 without spin, then relaxed each glass's atoms and volume at 0 K. Springs kept the hot anions from pairing. So fast a quench leaves more disorder than a real glass has, and the composition may really crystallise or unmix.", "cells": 6, "density": {"method": "The volume that VASP's r²SCAN+rVV10 gave after the learned potential's quench.", "known_error": "It was 4% from the measured density (root mean square) in 45 oxide glasses and dense films.", "g_per_cm3": 2.52}, "thermal_conductivity": {"method": "Calculated by the harmonic theory of Allen and Feldman, in r²SCAN+rVV10 without spin, by our plane-wave PAW DFT code. That relaxed each cell's atoms again at its volume, to 0.003 eV/Å, and found its force constants by perturbation theory, at 500 eV and Γ. They were interpolated to 4×4×4 wavevectors, with the long-ranged forces of the Born charges. A mode's diffusivity sums its couplings to the others by the heat flux, and we gave that sum's delta function a Gaussian's standard deviation of 1.4 to 1.5 meV, which is four spacings of the lower half of the modes. The modes have Bose–Einstein statistics, and the structure is frozen at every temperature. Anharmonicity, the long free paths of sound waves, any electrons' heat and a film's interfaces are left out.", "known_error": "It usually reads low, and it failed its check on films. For about 55 bulk oxide glasses at room temperature, it gave a median 0.8 of the measured value, and 0.65 to 1.1 for eight in ten. About a quarter of those were measured as diffusivities, which we multiplied by our own heat capacities. For 19 oxide and nitride films the median was 0.8 too, but that range was 0.5 to 1.6, and it predicted the changes between one laboratory's films no better than assuming none. In–Zn and In–Ga–Zn oxides read 0.45 to 0.75, and no oxide of Hf or Zr could be checked. Other temperatures are nearly unchecked, and the cold values can be much lower still, as Si₃N₄'s was at 100 K.", "numerical_tests": "In tests on three to fourteen oxide cells each, other k-points, a higher cutoff or HSE06 moved the value at 300 K by under 2%. Twice the atoms moved Al₂O₃'s by 2%, and SiO₂'s by −1 ± 8%. VASP's force constants, with our own sum, agreed within 3% in two cells.", "at_300_k_w_per_m_k": 0.99, "its_standard_error_over_the_cells": 0.02, "by_cell_at_300_k_w_per_m_k": {"1": 1.03, "2": 1.01, "3": 0.923, "4": 0.971, "5": 1.04, "6": 0.965}, "thermal_diffusivity_at_300_k_mm2_per_s": 0.506, "by_temperature_w_per_m_k": {"100 K": 0.476, "150 K": 0.678, "200 K": 0.818, "250 K": 0.917, "300 K": 0.99, "400 K": 1.09, "500 K": 1.15, "600 K": 1.19}}, "minimum_thermal_conductivity": {"method": "Cahill and Pohl's formula, for comparison, with the speeds of sound from Voigt's averages of VASP's r²SCAN+rVV10 elastic constants. For those a learned potential proposed how the ions follow a strain.", "known_error": "For about 75 oxides and nitrides, the value at 300 K was a median 1.0 times the measured one, and 0.7 to 1.6 for eight in ten. Such cells' Young's moduli average about a fifth under the measured ones, so the speeds are probably a tenth low.", "longitudinal_and_transverse_speeds_km_per_s": [6.13, 3.53], "at_300_k_w_per_m_k": 1.1, "at_high_temperature_w_per_m_k": 1.3}, "thermodynamics": {"method": "Our harmonic sums over the same r²SCAN+rVV10 modes of our DFT code, at constant volume.", "known_error": "They weren't checked against measurements. They leave out anharmonicity, expansion, the glass transition and the configurational entropy.", "heat_capacity_j_per_g_k": {"100 K": 0.273, "150 K": 0.437, "200 K": 0.573, "250 K": 0.683, "300 K": 0.774, "400 K": 0.909, "500 K": 0.999, "600 K": 1.06}, "vibrational_entropy_at_300_k_j_per_k_and_mole_of_atoms": 14.6, "zero_point_energy_mev_per_atom": 97.4}, "vibrations": {"method": "Our sums over the same harmonic r²SCAN+rVV10 modes and Allen–Feldman diffusivities of our DFT code, with the cells pooled. A participation ratio is 1 where all atoms share a mode's energy equally.", "known_error": "They weren't checked against measurements. In four cells of various glasses, VASP's wavenumbers agreed within about 5 cm⁻¹ (root mean square). So small a cell describes the lowest band poorly, and overstates a localised mode's participation ratio.", "columns": ["per cent of the modes", "their mean diffusivity in mm²/s", "per cent of the conductivity at 300 K", "their mean participation ratio at Γ", "per cent of the infrared intensity at Γ, by the Born charges of every cell"], "by_wavenumber_per_cm": {"0 to 100": [5.4, 0.923, 15.7, 0.46, 0.2], "100 to 200": [12.4, 0.714, 27.0, 0.48, 1.3], "200 to 300": [13.5, 0.575, 21.9, 0.45, 2.8], "300 to 400": [13.5, 0.462, 15.8, 0.47, 5.7], "400 to 500": [12.6, 0.357, 9.9, 0.46, 11.5], "500 to 600": [8.1, 0.288, 4.3, 0.38, 6.5], "600 to 700": [4.9, 0.228, 1.7, 0.31, 3.2], "700 to 800": [5.7, 0.217, 1.5, 0.26, 4.7], "800 to 900": [3.9, 0.122, 0.5, 0.15, 8.2], "900 to 1000": [5.2, 0.111, 0.4, 0.12, 16.1], "1000 to 1100": [7.8, 0.192, 0.8, 0.19, 25.6], "1100 to 1200": [5.8, 0.256, 0.6, 0.16, 12.2], "1200 to 1300": [1.2, 0.242, 0.1, 0.07, 2.1]}}, "dielectric_response": {"method": "Perturbation theory in r²SCAN+rVV10 by our DFT code, on a shifted 2×2×2 mesh, with the ions' part from the harmonic modes at Γ. One soft mode can dominate that part in a cell, so these are medians over every cell.", "known_error": "These weren't themselves checked against measurements. In 356 oxide cells both constants were a median 2% above those of a method in VASP, whose static constant erred by about 25% against measured oxides. That one was 1.6 to 1.8 times too high for five of nine films with much La or Zr, and only 0.4 to 0.6 of the four highest measured constants, those of Nb₂O₅, SrTa₂O₆, LaLuO₃ and a bismuth borate.", "electronic_dielectric_constant": 2.37, "static_dielectric_constant": 5.51, "mean_born_charges_e": {"Mg": 2.02, "O": -1.65, "Si": 3.15}}, "run_times": ["r²SCAN+rVV10 relaxation, perturbation theory with a field and Allen–Feldman sums in our DFT code, 6 runs (98 to 100 atoms): 314 to 431 s each on 16 vCPUs (AMD EPYC)."]}